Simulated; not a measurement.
{"formula": "SrCO3", "space_group": "Pnma", "property": "relaxed structure and ground state", "method": {"name": "PBE0", "program": "dft", "in_general": "The crystal is relaxed with density functional theory in a plane-wave PAW code, using PBE0, a hybrid functional with a quarter of exact exchange, with spin. DFT starts from a learned potential's guess (PET-MAD or PET-OMat) where that lies near the starting structure, and from the starting structure too where the guess goes far. A few collinear magnetic orders are tried wherever a moment survives, and the relaxation keeps the starting symmetry unless such an order lowers it. All this is at 0 K, for perfectly ordered crystals, without zero-point energy, spin–orbit coupling, a Hubbard U or long-range dispersion forces. Here r²SCAN relaxes each crystal first and searches its magnetic orders. PBE0 then relaxes it again on a coarser k-mesh, and its energy is corrected to the usual mesh by the change that r²SCAN shows between the two. In HSE06, where we tested it, that leaves an error of about 2 meV per atom in an insulator, and up to 20 in a metal. Where both functionals give a crystal no moments and a gap of over 0.15 eV, and r²SCAN shows that the coarser mesh displaces its structure, that is corrected in the same way."}, "values": {"volume_Å3_per_atom": 13.09, "density_g_per_cm3": 3.75, "formation_energy_eV_per_atom": -2.378, "band_gap_eV": 7.26, "least_direct_gap_eV": 7.27, "magnetic_order": "none"}, "structure": {"cell": {"a": 6.077, "b": 5.11, "c": 8.431}, "sites": [["Sr", "4c", 0.2439, 0.25, 0.0838], ["C", "4c", 0.0828, 0.25, 0.7419], ["O", "4c", 0.0911, 0.25, 0.5903], ["O", "8d", 0.084, 0.033, 0.8182]], "relaxed_in": "PBE0", "starting_structure": "a measured one from the Crystallography Open Database", "before_relaxation": {"space_group": "Pnma", "cell": {"a": 6.02, "b": 5.093, "c": 8.376}, "sites": [["Sr", "4c", 0.2417, 0.25, 0.0841], ["C", "4c", 0.08, 0.25, 0.742], ["O", "4c", 0.095, 0.25, 0.587], ["O", "8d", 0.088, 0.031, 0.819]]}}, "measured": ["Measured at an unlisted temperature: a = 6.020 Å, b = 5.093 Å and c = 8.376 Å (Pannhorst and Löhn, Zeitschrift für Kristallographie 131, 455, 1970; COD 9008198). The relaxed volume is 1.9% larger. In the measured cell, the relaxed fractional coordinates put every atom within 0.04 Å of its measured place."], "notes_on_the_results": {"notes": ["Relaxed SrCO₃: space group Pnma, 20 atoms in the primitive cell, 13.09 Å³ per atom, 3.75 g/cm³", "Neighbours: Sr has 9 O at 2.57 to 2.75 Å. C has 3 O at 1.28 Å. O1 has 1 C at 1.28 Å and 3 Sr (1 at 2.57 and 2 at 2.75 Å). O2 has 1 C at 1.28 Å and 3 Sr (1 at 2.60, 1 at 2.66 and 1 at 2.68 Å). The shortest Sr–C distance is 3.04 Å.", "Formation energy: −2.378 eV per atom, from fcc Sr (space group Fm-3m), graphite (space group P6_3/mmc) and O₂ molecules.", "Magnetism: no moments.", "r²SCAN had relaxed the crystal to 12.91 Å³ per atom.", "Band gap (PBE0): 7.26 eV, indirect, from the zone-boundary point k = (0.5, 0, 0) to Γ. The least direct gap is 7.27 eV, at Γ. On this structure r²SCAN's gap is 5.18 eV, and its least direct gap is 5.19 eV. Here k is in the reciprocal axes of the conventional cell."]}, "run_times": {"this_calculation": ["r²SCAN single point, 4 runs (20 atoms): from 4 s (18 k-points) to 13 s (160 k-points) on 4 vCPUs (AMD EPYC), summing to 38 s.", "r²SCAN relaxation (20 atoms, 36 k-points, 5 steps): 11 s on 4 vCPUs (Intel Xeon).", "PBE0 relaxation (20 atoms, 18 k-points, 6 steps): 31 s on 16 vCPUs (AMD EPYC).", "r²SCAN single point with band energies (20 atoms, 36 k-points, bands at 71 k-points): 7 s on 16 vCPUs (Intel Xeon).", "r²SCAN single point with band energies (20 atoms, 36 k-points, bands at 15 k-points): 7 s on 4 vCPUs (AMD EPYC).", "PBE0 single point with band energies (20 atoms, 24 k-points, bands at 2 k-points): 11 s on 16 vCPUs (AMD EPYC).", "Together these used 17 vCPU-minutes."]}}